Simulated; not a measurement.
{"material": "amorphous B₅₅Ge₂₃P₂₂ oxide", "family": "silicate glasses and oxynitrides", "design": {"base": "B", "second": "Ge", "second_percent": 23, "third": "P", "third_percent": 22, "fourth": null, "fourth_percent": 0, "nitrogen": 0}, "nominal_atomic_percent": {"B": 19.4, "Ge": 8.11, "O": 64.73, "P": 7.76}, "method": "One cell of this glass, which learned potentials quenched from the melt and DFT then relaxed. One cell's values scatter about the glass's. Springs kept the hot anions from pairing. So fast a quench leaves more disorder than a real glass has, and the composition may really crystallise or unmix. VASP then calculated the cells in r²SCAN+rVV10 at one k-point, without spin. A cell counts as relaxed if no force is over 0.15 eV/Å. A learned potential proposes how the ions follow a strain or a field, and directions in which it slides are pinned. That can leave one cell's modulus a fifth too high. The moduli are Voigt's averages, an upper bound. Neighbours are counted within 1.32 times the cation's usual distance to its three nearest anions, and their means are over the cations. The mean bond length averages each kind of bond's median. The formation energy is from the elements' crystals and molecules, whose runs had their own cutoff and k-meshes, with no correction. The electrons' responses are plain r²SCAN's. The spectrum is of independent electrons on a finer mesh, with the empty bands raised by HSE06's shift. Tauc's line is fitted where α is 30,000 to 200,000 per cm, and no gap is given where it ends well below the cells' lowest transitions. The index is at 633 nm, from ε∞ in a finite field, with that spectrum's dispersion.", "check_against_measurements": {"summary": "Against measurements on dense films and bulk glasses of oxides and oxynitrides, this method's mean error, and its root-mean-square error in a change, were: density 1% low and 5% (45 cases); Young's modulus 18% low and 21% (29 cases); index 1% high and 3% (34 cases); dielectric constant κ 3% low and 37% (76 cases); Tauc gap 13% low and 23% (31 cases, and 1 with no value). Over amorphous materials of all sorts, they were 1% high and 2% for 50 bond lengths, and 1% high and 13% for 53 coordination numbers. No formation energy or thermal conductivity was compared.", "properties": {"density": {"bar": "met", "least_change_taken_as_resolved": "12%"}, "Young's modulus": {"bar": "missed, with an error in a change of 21% (23% among films), against a bar of 11% and 64% for predicting no change", "least_change_taken_as_resolved": "26%"}, "refractive index": {"bar": "missed, with an error in a change of 4.1% among films, against a bar of 3.5% and 19% for predicting no change", "least_change_taken_as_resolved": "7%"}, "dielectric constant κ": {"bar": "missed, with an error in a change of 37% (45% among films), against a bar of 15% and 90% for predicting no change", "least_change_taken_as_resolved": "57%"}, "Tauc gap": {"bar": "missed, with an error in a change of 23%, against a bar of 9% and 39% for predicting no change", "least_change_taken_as_resolved": "26%"}, "mean bond length": {"bar": "missed, with an error in a change of 2.7% among films, against a bar of 2% and 22% for predicting no change", "least_change_taken_as_resolved": "4%"}, "mean coordination number": {"bar": "missed, with an error in a change of 13% (15% among films), against a bar of 10% and 69% for predicting no change", "least_change_taken_as_resolved": "17%"}}}, "atoms_in_the_cell": {"B": 18, "Ge": 8, "O": 63, "P": 8}, "density_g_per_cm3": 2.726, "youngs_modulus_gpa": 56.487, "mean_coordination": 3.735, "mean_bond_length_angstrom": 1.546, "formation_energy_ev_per_atom": -2.269, "bulk_modulus_gpa": 41.177, "shear_modulus_gpa": 22.215, "failures": [], "structure_from_the_learned_potential": {"cubic_cell_side_angstrom": 10.7, "positions_angstrom": {"B": [[9.237, 3.575, 9.711], [3.859, 4.156, 4.209], [7.753, 7.152, 0.14], [1.63, 1.362, 8.139], [1.645, 6.396, 8.252], [2.959, 8.475, 9.141], [0.985, 6.668, 3.908], [4.281, 9.327, 7.095], [2.151, 10.501, 6.224], [6.012, 5.814, 9.49], [3.831, 5.078, 8.542], [5.95, 4.699, 5.478], [6.548, 4.01, 7.943], [4.146, 5.069, 1.718], [0.396, 10.594, 4.518], [8.228, 7.325, 2.611], [9.93, 3.577, 5.095], [3.769, 2.574, 8.084]], "Ge": [[5.984, 2.943, 1.245], [1.679, 6.012, 1.475], [9.513, 10.283, 6.882], [1.292, 3.742, 3.423], [8.618, 1.706, 1.154], [7.909, 9.771, 9.432], [8.235, 5.976, 5.115], [7.54, 9.893, 1.676]], "O": [[7.686, 8.655, 0.154], [7.241, 7.328, 6.081], [8.108, 0.648, 2.538], [8.792, 4.257, 5.16], [9.3, 3.691, 8.306], [7.183, 8.469, 8.326], [1.353, 0.282, 7.239], [10.474, 3.049, 3.951], [5.052, 4.359, 0.966], [7.86, 9.78, 6.32], [10.635, 3.207, 6.279], [6.757, 4.708, 9.095], [0.912, 5.376, 4.25], [10.397, 1.716, 1.341], [4.729, 6.004, 8.994], [1.513, 7.167, 2.752], [0.221, 0.004, 3.121], [3.439, 10.083, 6.369], [0.389, 6.624, 0.429], [3.98, 8.817, 8.316], [6.613, 5.416, 4.561], [8.846, 6.689, 3.652], [9.749, 4.606, 10.471], [6.51, 6.675, 10.37], [0.543, 7.675, 4.767], [3.799, 10.446, 3.026], [5.133, 1.798, 2.299], [8.165, 0.172, 0.215], [6.611, 0.225, 8.801], [9.979, 10.68, 5.224], [10.477, 8.682, 6.894], [2.538, 5.293, 8.301], [1.419, 10.655, 1.041], [2.719, 3.466, 4.403], [0.285, 5.944, 8.748], [1.28, 4.345, 1.768], [5.77, 10.181, 1.408], [4.76, 4.085, 5.227], [2.119, 0.833, 9.499], [7.811, 8.624, 2.837], [8.922, 6.871, 9.858], [5.954, 2.094, 10.37], [3.357, 5.933, 0.981], [4.341, 3.785, 8.328], [4.041, 4.924, 3.065], [9.427, 10.092, 8.662], [8.768, 2.448, 10.196], [5.514, 9.06, 6.513], [6.738, 2.607, 7.997], [0.4, 2.066, 8.486], [4.585, 1.459, 8.38], [8.125, 6.689, 1.426], [1.659, 10.42, 4.961], [2.549, 2.329, 7.651], [7.62, 3.121, 1.7], [1.392, 6.778, 6.856], [9.083, 1.427, 7.117], [1.812, 1.954, 2.59], [9.643, 6.391, 6.267], [3.777, 0.668, 0.607], [2.061, 7.524, 9.044], [2.845, 9.251, 10.348], [6.479, 4.624, 6.752]], "P": [[0.117, 7.364, 6.232], [6.03, 1.612, 8.928], [0.794, 0.982, 2.102], [10.017, 2.55, 7.524], [4.627, 0.337, 1.996], [2.54, 0.006, 10.657], [6.981, 8.619, 6.809], [10.181, 6.043, 10.022]]}}, "structure_relaxed_by_dft": {"cubic_cell_side_angstrom": 10.735, "positions_angstrom": {"B": [[9.262, 3.583, 9.727], [3.872, 4.182, 4.218], [7.784, 7.177, 0.147], [1.638, 1.369, 8.179], [1.641, 6.424, 8.282], [2.947, 8.507, 9.16], [0.99, 6.686, 3.912], [4.295, 9.344, 7.115], [2.173, 10.542, 6.255], [6.037, 5.831, 9.531], [3.839, 5.1, 8.584], [5.974, 4.714, 5.501], [6.585, 4.018, 7.973], [4.156, 5.079, 1.712], [0.403, 10.641, 4.541], [8.266, 7.359, 2.622], [9.961, 3.579, 5.107], [3.774, 2.587, 8.142]], "Ge": [[6.006, 2.953, 1.247], [1.682, 6.027, 1.472], [9.527, 10.305, 6.892], [1.299, 3.75, 3.426], [8.646, 1.711, 1.148], [7.937, 9.8, 9.467], [8.269, 6.002, 5.136], [7.57, 9.927, 1.674]], "O": [[7.704, 8.683, 0.151], [7.257, 7.343, 6.116], [8.134, 0.654, 2.533], [8.846, 4.293, 5.205], [9.326, 3.68, 8.315], [7.202, 8.498, 8.354], [1.388, 0.278, 7.286], [10.505, 3.071, 3.954], [5.053, 4.356, 0.95], [7.879, 9.786, 6.332], [10.655, 3.158, 6.287], [6.782, 4.726, 9.122], [0.914, 5.39, 4.248], [10.432, 1.7, 1.339], [4.748, 6.018, 9.042], [1.505, 7.189, 2.748], [0.238, 0.019, 3.138], [3.462, 10.114, 6.391], [0.38, 6.622, 0.427], [3.97, 8.82, 8.325], [6.651, 5.428, 4.586], [8.876, 6.721, 3.672], [9.765, 4.628, 10.477], [6.544, 6.685, 10.416], [0.558, 7.693, 4.782], [3.793, 10.489, 3.01], [5.143, 1.799, 2.288], [8.201, 0.173, 0.205], [6.639, 0.234, 8.83], [10.012, 10.721, 5.241], [10.523, 8.724, 6.889], [2.548, 5.328, 8.327], [1.445, 10.706, 1.057], [2.731, 3.487, 4.408], [0.279, 5.965, 8.777], [1.302, 4.355, 1.763], [5.792, 10.219, 1.435], [4.763, 4.137, 5.252], [2.116, 0.869, 9.557], [7.856, 8.664, 2.843], [8.963, 6.907, 9.895], [5.994, 2.087, 10.411], [3.365, 5.955, 0.984], [4.343, 3.799, 8.395], [4.066, 4.929, 3.061], [9.453, 10.1, 8.675], [8.799, 2.458, 10.228], [5.536, 9.076, 6.547], [6.753, 2.611, 8.04], [0.393, 2.063, 8.505], [4.6, 1.471, 8.44], [8.165, 6.718, 1.434], [1.665, 10.471, 4.993], [2.557, 2.34, 7.698], [7.645, 3.136, 1.704], [1.382, 6.813, 6.887], [9.104, 1.411, 7.157], [1.803, 1.973, 2.598], [9.675, 6.442, 6.284], [3.803, 0.654, 0.595], [2.045, 7.554, 9.081], [2.832, 9.308, 10.352], [6.504, 4.617, 6.775]], "P": [[0.122, 7.399, 6.244], [6.052, 1.612, 8.969], [0.798, 0.991, 2.111], [10.042, 2.534, 7.546], [4.64, 0.34, 1.995], [2.547, 0.022, 10.692], [6.999, 8.634, 6.837], [10.209, 6.062, 10.046]]}}, "run_times": ["melt and quench on the learned potential PET-MAD-S 1.6 (with VASP's single points, to correct its pressure), 6 runs (97 to 102 atoms): 5,981 to 10,364 s each on 4 vCPUs (AMD EPYC).", "r²SCAN+rVV10 relaxation in VASP, 6 runs (97 to 102 atoms): 617 to 793 s each on 16 vCPUs (AMD EPYC, Intel Xeon).", "r²SCAN response to a field in VASP, 4 runs (99 to 102 atoms): 956 to 2,365 s each on 16 vCPUs (AMD EPYC, Intel Xeon).", "r²SCAN response to a field in VASP (again, by damped steps, as the Born charges had missed their sum rule), 2 runs (99 to 102 atoms): 1,009 to 2,531 s each on 16 vCPUs (AMD EPYC, Intel Xeon).", "r²SCAN+rVV10 force constants in VASP, 4 runs (99 to 102 atoms): 954 to 1,772 s each on 16 vCPUs (AMD EPYC, Intel Xeon).", "r²SCAN+rVV10 elastic constants in VASP, 4 runs (97 to 102 atoms): 1,712 to 2,272 s each on 16 vCPUs (AMD EPYC).", "HSE06 levels in VASP, 4 runs (99 to 102 atoms): 181 to 238 s each on 16 vCPUs (AMD EPYC).", "r²SCAN optical spectrum in VASP, 4 runs (99 to 102 atoms): 551 to 906 s each on 16 vCPUs (AMD EPYC, Intel Xeon).", "r²SCAN+rVV10 elastic constants in VASP, with no result, 2 runs: 1,941 to 3,037 s each on 16 vCPUs (AMD EPYC)."]}